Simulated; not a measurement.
{"formula": "FeAsTe", "space_group": "P2_1", "property": "Bader charges", "method": {"name": "r²SCAN, with Bader's analysis of the density", "program": "our DFT code", "known_error": "In our tests on over 100 crystals, our DFT code's and VASP's mean charges of an element differed by 0.01 e in the median, and by about 0.3 e at most, in perchlorates, where our DFT code's match a calculation with all the electrons."}, "notes": ["A Bader charge is not an oxidation state: in a salt it's usually smaller, and in an alloy it also counts how the atoms share the space.", "Our own script averages the atoms' charges, and gives any maximum of the density on a bond between two like atoms of a non-metal or metalloid to those atoms.", "The values leave out spin–orbit coupling."], "caution": "The crystal's structure or ground state is in some doubt; see the notes after the results.", "structure": {"cell": {"a": 6.184, "b": 6.108, "c": 6.241, "beta": 113.7}, "sites": [["Fe", "2a", 0.2188, 0, 0.4703], ["Fe", "2a", 0.2324, 0.5022, 0.953], ["As", "2a", 0.1463, 0.6516, 0.5842], ["As", "2a", 0.3545, 0.1451, 0.871], ["Te", "2a", 0.1577, 0.871, 0.0768], ["Te", "2a", 0.3511, 0.3747, 0.3798]], "relaxed_in": "r²SCAN", "starting_structure": "a calculated one from the Alexandria database"}, "values": {"mean_charges_e": {"Fe": 0.26, "As": -0.21, "Te": -0.05}, "mean_basin_volumes_Å3": {"Fe": 11.4, "As": 19.3, "Te": 23.2}}, "ground_state": {"method": "r²SCAN", "program": "our DFT code", "energy_above_hull_meV_per_atom": 78, "magnetic_order": "none"}, "notes_on_the_results": {"notes": ["The remaining notes are on the crystal's structure and ground state.", "The crystal lies 78 meV per atom above another structure of this formula, one from the Materials Project in space group P2_1/c.", "Without spin–orbit coupling, a narrow gap in r²SCAN of a compound of Sb, Te, Hg or Tl can be too wide as well as too narrow."]}, "run_times": {"this_property": ["Our DFT code, r²SCAN single point with Bader charges (12 atoms, 180 k-points): 89 s on 4 vCPUs (AMD EPYC)."]}}